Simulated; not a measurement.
{"title": "HCl breaking the Si–O back bond of (*O)₃SiCl, with H₂O as the proton's relay, on amorphous SiO₂ with 4.1 OH per nm², at site 1", "sort": "cleavage of a back bond", "process": "chemical etching, by neutral molecules or atoms in a vacuum, with no ions, light or solvent", "equation": "(*O)₃SiCl + HCl(g) + H₂O(g) → (*O)₂SiCl₂ + *OH + H₂O(g)", "notation": "A star marks an atom that is bound to the rest of the solid, a dot a dangling bond, and (g) one molecule or atom in the gas.", "surface": "amorphous SiO₂ with 4.1 OH per nm². On the reacting Si atom, Cl took the place of OH. The values are those of this slab's site 1 alone, and a glass's other sites can differ widely, even with the same formula.", "molecules": ["HCl, hydrogen chloride", "H₂O, water"], "series": [{"series": "A molecule breaks one of a surface atom's bonds (the etchant: HCl; the surface: amorphous SiO₂ with 4.1 OH per nm²; the site: 1; the bond: to *O (a back bond); the atom's end groups: Cl; the atom's bonds to the solid: 3)", "what_changes": "the proton's relay", "here": "H₂O"}, {"series": "A molecule breaks one of a surface atom's bonds (the etchant: HCl; the proton's relay: H₂O; the surface: amorphous SiO₂ with 4.1 OH per nm²; the site: 1; the bond: to *O (a back bond); the atom's bonds to the solid: 3)", "what_changes": "the atom's end groups", "here": "Cl"}, {"series": "A molecule breaks one of a surface atom's bonds (the etchant: HCl; the proton's relay: H₂O; the atom's end groups: Cl; the atom's bonds to the solid: 3; the kind of bond: one to the solid)", "what_changes": "the surface and its site, and where an atom has unlike bonds the one that breaks", "here": "amorphous SiO₂ with 4.1 OH per nm²; site 1; (*O)₃SiCl; bond to *O (a back bond)"}, {"series": "A molecule breaks one of a surface atom's bonds (the etchant: HCl; the proton's relay: H₂O; the surface: amorphous SiO₂ with 4.1 OH per nm²; the site: 1; the atom's end groups at first: Cl; the kind of bond: one to the solid; the earlier steps' gas: HCl)", "what_changes": "the number of earlier steps on that atom", "here": "0, (*O)₃SiCl, bond to *O (a back bond)"}, {"series": "A molecule breaks one of a surface atom's bonds (the etchant: HX; the proton's relay: H₂O; the surface: amorphous SiO₂ with 4.1 OH per nm²; the site: 1; the bond: to *O (a back bond); the atom's end groups: X; the atom's bonds to the solid: 3)", "what_changes": "the halogen X", "here": "Cl"}], "method": {"slab": "The slab was cut from a glass that the learned potential PET-MAD-S 1.6 quenched from the melt, and that r²SCAN+rVV10 relaxed to zero stress. Its lower part is held, and the cut bonds there are capped with H or OH. That potential chose which silanols to condense, and annealed the top, and r²SCAN+rVV10 then chose among several forms. For this record DFT relaxed all but the 34 held atoms of the slab's 100 (Si₂₉H₁₁O₅₉Cl), in a periodic cell of 12.05 by 12.04 Å at 91° (1.45 nm²) that is 25 Å high. The cell's sides and the held atoms' places were set beforehand, with our DFT code, another plane-wave PAW code.", "dft": "Plane-wave PAW DFT in VASP 6.6.1, with a cutoff of 500 eV, the Γ point alone, Gaussian smearing of 0.01 eV and a dipole correction. Each gas is one molecule in a box, at the same cutoff. The PAW datasets are VASP's Cl_h, H_GW, O_GW_new and Si, whose projectors are applied in real space on slabs. Structures were converged on r²SCAN+rVV10's own forces, to 0.03 eV/Å unless a doubt says otherwise, by our optimiser, in which a learned potential only chooses the next point. Each energy is then a single point from a fresh start, with its total moment held at a whole number. Where a closed shell on a slab had orbitals that polarise easily, or a narrow gap, a start with opposed moments was tried too, and a triplet if that won, if the gap was narrow or, in r²SCAN+rVV10, if one atom had filled and empty levels close together. A molecule with a small gap was tried at other total moments. Other methods began from r²SCAN+rVV10's moments, and on a slab kept an open shell's total. The lowest state is given, and that search can miss a lower one. The values in HSE06-D3(BJ), rev-vdW-DF2 and RPBE are such single points on r²SCAN+rVV10's structures, and not those methods' own minima or saddles. RPBE has no dispersion term, so can put a state that dispersion binds, as it does a large adsorbed molecule, far too high. Short launches in RPBE start each run, seed its spins, and print the charges of r²SCAN+rVV10's orbitals, which they then hold still. Their energies and forces, of which VASP can warn, aren't used. HSE06's exact exchange is on VASP's coarser grid (PRECFOCK = Fast), which by an estimate puts about 1% of such cases off by 0.02 to 0.05 eV, or over 10% of a small value.", "search": "Paths were searched with the potential PET-MAD (PET-MAD-S 1.6, learned from r²SCAN without spin), with D3(BJ) added. From 3 choices of reacting atoms it relaxed 179 poses with the bonds half made, tried to climb from 26 of them to saddles, and drove the bonds from 16 other starts, and found 34 paths, repeats included. 7 of the lowest paths were then tried in DFT. The record gives one that runs downhill from the gas if there is one, and otherwise the lowest, preferring those without side reactions. Each saddle has a negative curvature in DFT, and was followed down on both sides. A lower path, or another reaction altogether, may exist. Any barrier between the gas and the path's start wasn't searched for in DFT. Beside those counts, a second search from 40 new starts, with another learned potential, offered DFT no further path. The lowest product was also sought by a second search, from new starts. Adsorbed forms were then sought again, by 236 relaxations on PET-MAD, this time also keeping those in which a proton passes to a base. DFT relaxed none of the new forms.", "clusters": "A value “on a cluster” is the slab's in HSE06-D3(BJ), plus the named method's less HSE06-D3(BJ)'s on H8Cl2O4Si2, which is cut from each structure around the reacting atoms, with H on its 5 cut bonds. A gas is its own cluster. Those runs are PySCF's, all-electron and scalar-relativistic (X2C), with density fitting and no counterpoise correction. The functionals are in x2c-TZVPPall with added diffuse functions, and the VV10 and rVV10 terms are evaluated on densities that were converged without them. CCSD(T) is on restricted Hartree–Fock orbitals in x2c-TZVPPall, with a frozen core, and without the empty natural orbitals that MP2 and HSE06 hardly fill. MP2 adds those orbitals and the step to x2c-QZVPPall with diffuse functions, without extrapolating. Whatever the cluster leaves out, such as most of a molecule's binding by dispersion, stays the hybrid's. As a test of the cut, the change from r²SCAN+rVV10 to HSE06-D3(BJ) in the barrier differs by 0.04 eV between cluster and slab, or 3% of that value. In six steps of deposition, ωB97M-V's values on a cluster lay a mean 0.07 eV (6%) from its values on the whole slab in our DFT code, mostly binding more, and 0.19 eV (25%) for one adsorption.", "zero_point_terms": "They are harmonic, from the vibrations of 11 atoms at and around the reacting bonds, with all the others held. DFT's are from central differences of 0.03 Å, which soften the turning of an X–H, so that a free H₂'s or HF's reads up to about 200i cm⁻¹. "}, "known_errors": ["Where 17 saddles from the same search were set against experiments, mostly for small molecules on silicon and metals, r²SCAN+rVV10's energy from the gas was off by 0.38 eV on average (70% of their mean size), and too low in 16. Against seven measured activation energies of eliminations from silanes, halodisilanes and germanes in the gas, r²SCAN+rVV10 with zero-point terms was off by 0.18 eV on average (8%), and missed our mark on the changes between like reactions (0.28 eV off, or about 100% of their mean size). On those molecules ωB97M-V (7%) and CCSD(T) (5%) met our marks. The highest step of one atom's removal didn't predict the measured activation energies of eight whole etches of Si and SiO₂, and missed our mark. Three of those, all by halogens or their atoms, had a stage for which no path to a stable product was found, and the other five were off by 0.8 eV on average (about 80%). These checks, and any counts of repeated searches, are from calculations in our DFT code, another code. The quickest 26 of 28 steps that were searched afresh in both codes had the same sort of outcome, though in one a search found only a part of the path. Their r²SCAN+rVV10 barriers and other energies differed by a mean 0.018 eV (under 2%), and by at most 0.05 eV but for two reaction energies (0.13 and 0.28 eV), whose searches probably found different products. The other 2 weren't compared.", "In a random 44 steps with a whole barrier, a harder search from another seed moved that by a mean 0.04 eV (3%), and lowered no highest saddle by over 0.05 eV, but in two it found only a barrier 0.3 or 0.5 eV (5 or 48%) higher. Of eight with a partial or stray path, it lowered one by 1.05 eV (75% of those barriers' mean). Of 11 with no barrier, it gave a saddle in one. ", "Energies are electronic ones, extrapolated to no smearing, with no zero-point, thermal or entropy terms and no spin–orbit coupling. They hold for this slab and coverage, and the slab's size wasn't varied for this case.", "A lower adsorbed form may still lie nearby. "], "doubts": ["This is one patch of 1.5 nm² of one glass, whose sites differ from each other and from other patches'. It has strained small rings, and hollows about 5 Å deep."], "reacting_bonds": {"mechanism_searched": "The reacting Si atom gains Cl, and the O atom from which it parts gains H. The proton goes by way of H₂O, which takes it and gives up one of its own.", "site_and_mechanism": "by a relay", "bonds_to_form": ["Si74–Cl101", "O103–H102", "O63–H104"], "bonds_to_break": ["Cl101–H102", "O103–H104", "Si74–O63"]}, "outcome": "One saddle was found on the path.", "values": [{"quantity": "barrier", "definition": "The energy of the saddle less that of the adsorbed complex. The path itself starts 0.29 eV above the latter, and no barrier between those two was calculated.", "eV": {"r²SCAN+rVV10": 1.14, "CCSD(T) on a cluster": 1.3, "HSE06-D3(BJ)": 1.17, "rev-vdW-DF2": 1.03, "RPBE": 1.35, "ωB97M-V on a cluster": 1.19}, "agreement": "The slab's 3 methods with dispersion span 0.14 eV, or 12% of r²SCAN+rVV10's value.", "zero_point_term_to_add_eV": {"r²SCAN+rVV10": 0.01}}, {"quantity": "saddle's energy from the gas", "definition": "The energy of the saddle less that of the reactants apart. It's negative where the saddle lies below the gas's level.", "eV": {"r²SCAN+rVV10": 0.0, "CCSD(T) on a cluster": 0.42, "HSE06-D3(BJ)": 0.13, "rev-vdW-DF2": -0.01, "RPBE": 1.07, "ωB97M-V on a cluster": 0.25}, "agreement": "The slab's 3 methods with dispersion lie on both sides of zero, and span 0.14 eV.", "zero_point_term_to_add_eV": {"r²SCAN+rVV10": 0.15}}, {"quantity": "reverse barrier", "definition": "The energy of the saddle less that of the path's end.", "eV": {"r²SCAN+rVV10": 1.73, "CCSD(T) on a cluster": 1.93, "HSE06-D3(BJ)": 1.82, "rev-vdW-DF2": 1.65, "RPBE": 2.24, "ωB97M-V on a cluster": 1.84}, "agreement": "The slab's 3 methods with dispersion span 0.17 eV, or 10% of r²SCAN+rVV10's value.", "zero_point_term_to_add_eV": {"r²SCAN+rVV10": -0.08}}, {"quantity": "adsorption energy", "definition": "The energy of the adsorbed complex less that of the reactants apart. It's negative where the gas binds, before it reacts. Only places near the reacting sites were searched.", "eV": {"r²SCAN+rVV10": -1.14, "CCSD(T) on a cluster": -0.88, "HSE06-D3(BJ)": -1.04, "rev-vdW-DF2": -1.05, "RPBE": -0.28, "ωB97M-V on a cluster": -0.94}, "agreement": "The slab's 3 methods with dispersion agree on the sign, and span 0.10 eV, or 9% of r²SCAN+rVV10's value. RPBE, without dispersion, has the same sign as r²SCAN+rVV10.", "zero_point_term_to_add_eV": {"r²SCAN+rVV10": 0.14}}, {"quantity": "reaction energy", "definition": "The energy of the products apart less that of the reactants apart. It's negative where the step releases energy. The surface after was relaxed from this path's end, and may not be in its lowest form.", "eV": {"r²SCAN+rVV10": -0.89, "CCSD(T) on a cluster": -0.79, "HSE06-D3(BJ)": -0.92, "rev-vdW-DF2": -0.87, "RPBE": -0.85, "ωB97M-V on a cluster": -0.84}, "agreement": "The slab's 3 methods with dispersion agree on the sign, and span 0.05 eV, or 6% of r²SCAN+rVV10's value. RPBE, without dispersion, has the same sign as r²SCAN+rVV10.", "zero_point_term_to_add_eV": {"r²SCAN+rVV10": 0.09}}, {"quantity": "reaction energy to the lowest product found", "definition": "The same equation's energy, to the lowest product of a separate search over sites and conformers, which a learned potential proposed and DFT relaxed. No path to that product was calculated. This case's series take this value. Its route or site: by a relay. In it O63 is bonded to H104 and Si48; Si74 is bonded to O78, O77, Cl100 and Cl101; Cl101 is bonded to Si74; H104 is bonded to O63.", "eV": {"r²SCAN+rVV10": -0.95, "HSE06-D3(BJ)": -0.98, "rev-vdW-DF2": -0.93, "RPBE": -0.96}, "agreement": "The slab's 3 methods with dispersion agree on the sign, and span 0.05 eV, or 5% of r²SCAN+rVV10's value. RPBE, without dispersion, has the same sign as r²SCAN+rVV10."}, {"quantity": "reaction energy before anything leaves", "definition": "The energy of the path's end less that of the reactants apart.", "eV": {"r²SCAN+rVV10": -1.73, "CCSD(T) on a cluster": -1.51, "HSE06-D3(BJ)": -1.69, "rev-vdW-DF2": -1.67, "RPBE": -1.17, "ωB97M-V on a cluster": -1.58}, "agreement": "The slab's 3 methods with dispersion agree on the sign, and span 0.06 eV, or 3% of r²SCAN+rVV10's value. RPBE, without dispersion, has the same sign as r²SCAN+rVV10.", "zero_point_term_to_add_eV": {"r²SCAN+rVV10": 0.22}}, {"quantity": "desorption energy of what leaves", "definition": "The energy of the products apart less that of the path's end. It includes the surface's relaxation afterwards, and no barrier to it was searched for.", "eV": {"r²SCAN+rVV10": 0.84, "CCSD(T) on a cluster": 0.72, "HSE06-D3(BJ)": 0.77, "rev-vdW-DF2": 0.79, "RPBE": 0.32, "ωB97M-V on a cluster": 0.74}, "agreement": "The slab's 3 methods with dispersion agree on the sign, and span 0.07 eV, or 8% of r²SCAN+rVV10's value. RPBE, without dispersion, has the same sign as r²SCAN+rVV10.", "zero_point_term_to_add_eV": {"r²SCAN+rVV10": -0.13}}], "rate_constants": {"about": "log₁₀ of rates in s⁻¹ over one saddle at one site, by harmonic transition-state theory. Each takes its method's energies, and r²SCAN+rVV10's quantum vibrations of the atoms that the zero-point terms cover, with those under 50 cm⁻¹ raised to that. The spread is that of the methods with dispersion. It isn't the whole error, since tunnelling, other paths, anharmonic motion and the other atoms' entropy are left out. None is given where a barrier is too low for the theory, or from a molecule that the method binds by under 3kT. They haven't been checked against measurements, and aren't rates of growth or etching.", "tables": [{"of": "From the adsorbed complex over the saddle. The molecule can desorb instead, so this doesn't rank gases by how readily they react.", "rates": [{"celsius": 25, "log10_per_second": {"r²SCAN+rVV10": -7.9, "CCSD(T) on a cluster": -10.6, "HSE06-D3(BJ)": -8.4, "rev-vdW-DF2": -6.1, "RPBE": -11.4, "ωB97M-V on a cluster": -8.7}, "spread_in_decades": 4.5}, {"celsius": 250, "log10_per_second": {"r²SCAN+rVV10": 0.4, "CCSD(T) on a cluster": -1.2, "HSE06-D3(BJ)": 0.1, "rev-vdW-DF2": 1.4, "RPBE": -1.6, "ωB97M-V on a cluster": -0.1}, "spread_in_decades": 2.6}, {"celsius": 600, "log10_per_second": {"r²SCAN+rVV10": 4.8, "CCSD(T) on a cluster": 3.8, "HSE06-D3(BJ)": 4.6, "rev-vdW-DF2": 5.4, "RPBE": null, "ωB97M-V on a cluster": 4.5}, "spread_in_decades": 1.6}]}, {"of": "Backwards from the path's end over the saddle. The molecule can desorb instead, so this doesn't rank gases by how readily they react.", "rates": [{"celsius": 25, "log10_per_second": {"r²SCAN+rVV10": -16.2, "CCSD(T) on a cluster": -19.5, "HSE06-D3(BJ)": -17.6, "rev-vdW-DF2": -14.8, "RPBE": -24.7, "ωB97M-V on a cluster": -17.9}, "spread_in_decades": 4.7}, {"celsius": 250, "log10_per_second": {"r²SCAN+rVV10": -4.2, "CCSD(T) on a cluster": -6.1, "HSE06-D3(BJ)": -5.0, "rev-vdW-DF2": -3.5, "RPBE": -9.1, "ωB97M-V on a cluster": -5.2}, "spread_in_decades": 2.6}, {"celsius": 600, "log10_per_second": {"r²SCAN+rVV10": 2.1, "CCSD(T) on a cluster": 1.0, "HSE06-D3(BJ)": 1.6, "rev-vdW-DF2": 2.6, "RPBE": null, "ωB97M-V on a cluster": 1.5}, "spread_in_decades": 1.6}]}]}, "notes": ["The search met a form of the surface 0.08 eV below the one that it began from, and energies count from the lower. A state that doesn't share that form may be too high by about as much.", "Where two minima follow each other on the path, the saddle between them wasn't located. They can differ in conformation or in bonding.", "Si74–O63 parted between intermediate 1 and the path's end, along a rough scan that rose by 0.01 eV at most and stayed below the highest saddle."], "states": {"about": "All of these are r²SCAN+rVV10's, unless a key names another method. An atom's number is its place in the cell, and a bonded neighbour is any atom within about 1.3 times the sum of the covalent radii, which at a saddle can be a mere contact. Energies count from the surface before the step, with any arriving gas far away. An imaginary wavenumber is from DFT's curvature along a direction that the optimiser's model gave, so its size is roughly a lower limit. Stiff vibrations are the harmonic ones above 1300 cm⁻¹, of the atoms around the reacting bonds alone. A slab's gap and edges are those of the whole thin slab at its k-points, surface states and underside included, so they aren't the material's own. Where a molecule has no bound empty level, its LUMO is a state of its box. The dipole is the whole cell's, and is positive where its positive end is on top. Bader's charges are from VASP's smooth valence density, in basins that critic2 found, and in tests lay up to 0.23 e from those of our DFT code (about 6% of Si's, and 10% of H's). ", "in_order": [{"state": "the surface before the step", "is": "a minimum", "lengths_Å": {"Si74–O63": 1.64}, "bonded_neighbours_Å": {"O63": "Si74 1.64, Si48 1.64", "Si74": "O77 1.60, O78 1.62, O63 1.64, Cl100 2.04"}, "bader_charges_e": {"O63": -1.61, "Si74": 3.18}, "gap_eV": {"r²SCAN+rVV10": 6.2, "HSE06-D3(BJ)": 7.34}, "band_edges_from_the_vacuum_eV": {"r²SCAN+rVV10": {"highest_filled": -8.24, "lowest_empty": -2.04}, "HSE06-D3(BJ)": {"highest_filled": -9.2, "lowest_empty": -1.86}}, "dipole_e_Å": -0.6, "angles_deg": {"Si74–O63–Si48": 124}}, {"state": "the first arriving gas", "is": "a molecule of HCl", "lengths_Å": {"Cl101–H102": 1.28}, "stiff_vibrations_per_cm": [2979], "bonded_neighbours_Å": {"Cl101": "H102 1.28", "H102": "Cl101 1.28"}, "bader_charges_e": {"Cl101": -0.3, "H102": 0.3}, "homo_lumo_gap_eV": {"r²SCAN+rVV10": 7.79, "HSE06-D3(BJ)": 8.3}}, {"state": "the second arriving gas", "is": "a molecule of H₂O", "lengths_Å": {"O103–H104": 0.96}, "stiff_vibrations_per_cm": [1629, 3778, 3882], "bonded_neighbours_Å": {"O103": "H104 0.96, H105 0.96", "H104": "O103 0.96"}, "bader_charges_e": {"O103": -1.25, "H104": 0.62}, "homo_lumo_gap_eV": {"r²SCAN+rVV10": 7.19, "HSE06-D3(BJ)": 7.95}}, {"state": "the adsorbed complex", "is": "a minimum off the path, the lowest that was found with the gas whole, which may lie at another site", "energy_eV": -1.14, "lengths_Å": {"O103–H102": 1.45, "Cl101–H102": 1.4, "O103–H104": 0.98, "Cl101–H99": 2.23, "H104–O94": 1.92}, "stiff_vibrations_per_cm": [1499, 1652, 3520, 3748], "bonded_neighbours_Å": {"O94": "H95 0.97, Si72 1.63", "H99": "O98 0.98", "Cl101": "H102 1.40", "H102": "Cl101 1.40", "O103": "H105 0.97, H104 0.98", "H104": "O103 0.98"}, "bader_charges_e": {"O94": -1.47, "H99": 0.68, "Cl101": -0.55, "H102": 0.49, "O103": -1.28, "H104": 0.69, "sum over the atoms from the gas": 0.01}, "gap_eV": {"r²SCAN+rVV10": 5.76, "HSE06-D3(BJ)": 6.66}, "dipole_e_Å": -0.64}, {"state": "the path's start", "is": "a minimum", "energy_eV": -0.85, "lengths_Å": {"Si74–Cl101": 4.27, "O103–H102": 1.62, "O63–H104": 2.53, "Cl101–H102": 1.34, "O103–H104": 0.97, "Si74–O63": 1.64}}, {"state": "the saddle", "is": "a saddle", "energy_eV": 0.0, "lengths_Å": {"Si74–Cl101": 2.34, "O103–H102": 0.99, "O63–H104": 1.29, "Cl101–H102": 2.11, "O103–H104": 1.15, "Si74–O63": 1.78}, "angles_deg": {"H102–Cl101–Si74": 105, "O63–Si74–Cl101": 84, "Cl101–H102–O103": 130, "H104–O103–H102": 98, "O103–H104–O63": 173, "Si74–O63–H104": 121}, "stiff_vibrations_per_cm": [1598, 1784, 3298, 3661], "bonded_neighbours_Å": {"O63": "Si48 1.66, Si74 1.78", "Si74": "O77 1.62, O78 1.69, O63 1.78, Cl100 2.11, Cl101 2.34", "Cl101": "Si74 2.34", "H102": "O103 0.99", "O103": "H105 0.97, H102 0.99, H104 1.15", "H104": "O103 1.15"}, "bader_charges_e": {"O63": -1.57, "Si74": 3.11, "Cl101": -0.72, "H102": 0.7, "O103": -1.31, "H104": 0.67}, "gap_eV": {"r²SCAN+rVV10": 5.34, "HSE06-D3(BJ)": 6.24}, "dipole_e_Å": -0.99}, {"state": "intermediate 1", "is": "a minimum", "energy_eV": -0.09, "lengths_Å": {"Si74–Cl101": 2.18, "O103–H102": 0.96, "O63–H104": 1.02, "Cl101–H102": 2.74, "O103–H104": 1.57, "Si74–O63": 1.96}}, {"state": "the path's end", "is": "a minimum", "energy_eV": -1.73, "lengths_Å": {"Si74–Cl101": 2.01, "O103–H102": 0.97, "O63–H104": 1.0, "Cl101–H102": 4.99, "O103–H104": 1.63, "Si74–O63": 4.25}, "stiff_vibrations_per_cm": [1649, 3079, 3629, 3710], "bonded_neighbours_Å": {"O63": "H104 1.00, Si48 1.60", "Si74": "O78 1.61, O77 1.62, Cl101 2.01, Cl100 2.03", "Cl101": "Si74 2.01", "H102": "O103 0.97", "O103": "H105 0.97, H102 0.97", "H104": "O63 1.00"}, "bader_charges_e": {"O63": -1.52, "Si74": 3.11, "Cl101": -0.74, "H102": 0.65, "O103": -1.29, "H104": 0.71}, "gap_eV": {"r²SCAN+rVV10": 6.31, "HSE06-D3(BJ)": 7.25}, "dipole_e_Å": -0.62}, {"state": "the surface after the step", "is": "a minimum", "lengths_Å": {"Si74–Cl101": 2.02, "O63–H104": 0.96, "Si74–O63": 4.28}, "stiff_vibrations_per_cm": [3835], "bonded_neighbours_Å": {"O63": "H104 0.96, Si48 1.62", "Si74": "O78 1.60, O77 1.62, Cl101 2.02, Cl100 2.02", "Cl101": "Si74 2.02", "H104": "O63 0.96"}, "bader_charges_e": {"O63": -1.45, "Si74": 3.11, "Cl101": -0.74, "H104": 0.67}, "gap_eV": {"r²SCAN+rVV10": 6.2, "HSE06-D3(BJ)": 7.27}, "band_edges_from_the_vacuum_eV": {"r²SCAN+rVV10": {"highest_filled": -8.29, "lowest_empty": -2.09}, "HSE06-D3(BJ)": {"highest_filled": -9.18, "lowest_empty": -1.9}}, "dipole_e_Å": -0.64}, {"state": "the leaving gas", "is": "a molecule of H₂O", "lengths_Å": {"O103–H102": 0.96}, "stiff_vibrations_per_cm": [1629, 3776, 3880], "bonded_neighbours_Å": {"H102": "O103 0.96", "O103": "H105 0.96, H102 0.96"}, "bader_charges_e": {"H102": 0.6, "O103": -1.22}, "homo_lumo_gap_eV": {"r²SCAN+rVV10": 7.19, "HSE06-D3(BJ)": 7.95}}]}, "structures": {"about": "Positions in Å of the reacting groups and the atoms that hold them, with the vacuum along +z. The minima and saddles are r²SCAN+rVV10's. The slab is periodic in its plane, so two bonded atoms may be printed a cell apart.", "the path's start": "Si48 7.60 2.44 12.05; O63 7.25 2.78 13.62; Si74 7.45 1.75 14.88; O77 6.23 0.70 14.83; O78 8.80 0.85 14.84; Cl100 7.38 2.62 16.70; Cl101 4.69 4.88 15.78; H102 4.82 4.78 14.45; O103 5.26 4.71 12.89; H104 6.17 5.00 13.03; H105 4.84 5.44 12.39", "the saddle": "Si48 7.66 2.42 11.96; O63 7.03 2.79 13.46; Si74 7.28 1.94 15.01; O77 6.18 0.75 15.04; O78 8.58 1.00 14.47; Cl100 8.27 2.34 16.83; Cl101 5.69 3.44 15.83; H102 4.82 4.28 14.10; O103 5.04 4.16 13.14; H104 6.02 3.58 13.28; H105 5.12 5.02 12.70", "the path's end": "Si48 7.49 2.58 12.02; O63 6.83 3.20 13.33; Si74 8.11 0.40 16.26; O77 7.05 0.16 15.06; O78 9.61 0.24 15.70; Cl100 7.84 -0.95 17.75; Cl101 7.83 2.25 17.00; H102 5.48 5.73 14.30; O103 5.07 5.10 13.68; H104 6.12 3.91 13.35; H105 4.72 5.65 12.96"}, "run_times": ["search for the lowest product with the learned potential PET-MAD and D3(BJ), 2 runs (102 to 105 atoms): 629 to 1,209 s each on 16 vCPUs (AMD EPYC).", "search for the step's paths with the learned potential PET-MAD and D3(BJ) (105 atoms): 3,042 s on 16 vCPUs (AMD EPYC).", "starts for a second search with the learned potential PET-MAD and D3(BJ) (105 atoms): 393 s on 8 vCPUs (AMD EPYC).", "searches for saddles and their ends with a learned potential, and not DFT (105 atoms): 128 s on one shared H100.", "first guesses at the step's saddles with the learned potential PET-MAD and D3(BJ) (102 atoms): 584 s on 16 vCPUs (AMD EPYC).", "relaxations with a learned potential, and not DFT (102 atoms): 73 s on one shared H100.", "checks of the proposed structures with the learned potential PET-MAD and D3(BJ) (102 atoms): 39 s on 8 vCPUs (AMD EPYC).", "search for adsorbed complexes with the learned potential PET-MAD and D3(BJ), 2 runs (105 atoms): 648 to 844 s each on 16 vCPUs (AMD EPYC).", "single points of a molecule or a capped cluster in HSE06-D3(BJ), ωB97M-V, r²SCAN+rVV10, in a triple-zeta basis, in PySCF, 8 runs (2 to 16 atoms): 6 to 181 s each on 8 vCPUs (AMD EPYC).", "CCSD(T) of a molecule or a capped cluster in a triple-zeta basis, with MP2 in a quadruple-zeta one, in PySCF, 4 runs (2 to 11 atoms): 6 to 165 s each on 8 vCPUs (AMD EPYC).", "CCSD(T) of a molecule or a capped cluster in a triple-zeta basis, with MP2 in a quadruple-zeta one, in PySCF, 4 runs (13 to 16 atoms): 163 to 513 s each on 16 vCPUs (AMD EPYC, Intel Xeon)."]}